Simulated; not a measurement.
{"formula": "Y2Se3", "space_group": "Fddd", "property": "point defect", "of": {"defect": "Mn on Y's site", "site": ["Y", "16g", 0.125, 0.125, 0.0409]}, "method": {"name": "HSE06 supercell at one k-point, with the atoms held where r²SCAN+rVV10 left them after a search in PBEsol, and corrected for its size", "program": "VASP 6.6.1, with our DFT code for the band gap and the permittivities, and pydefect 0.10.1 for the correction", "known_error": "Twelve levels of V to Ni in five semiconductors, none an oxide or halide, lay 0.2 eV too near the valence band on average and up to 0.75."}, "notes": ["Charges from +4 to −4 were calculated, in a supercell of 60 atoms whose images lie 11.5 Å apart. There, at one mean-value k-point, away from Γ, VASP relaxed 53 defect structures with PBEsol, and then, with r²SCAN+rVV10, the best at each charge that the defect held. A relaxation stops, often at its first step in the second functional, once it is predicted to gain under 4 meV more in the first or 8 meV in the second, and that gain is counted. One that runs out of steps may have up to 50 meV left. The size correction (after Kumagai and Oba) uses a static permittivity of 14.3 to 15.1 by axis. Of two sites it is on the one that is lowest at a charge of +4, by 0.28 eV in PBEsol. Its other charges were started only there, and on another site its levels may differ.", "VASP then ran HSE06 on five of the defect's structures and on the perfect cell, with the atoms held. Those are the states that were stable in r²SCAN or might become so, with any other spin that lay lowest in PBEsol but that neither of the two could hold, and the hybrid hasn't tested any other charge. The valence-band top is the perfect cell's highest level, moved by r²SCAN's step from its k-point to the true top, and the gap of 2.1 eV is HSE06's by our DFT code.", "Only the nearest neighbours are listed, so longer bonds may be left out.", "The remaining notes are on the crystal's structure and ground state.", "The gap in r²SCAN+rVV10 is typically 20 to 30% too narrow, by our tests."], "caution": "Some of these results are doubtful; see the notes after them.", "structure": {"origin_choice": 2, "cell": {"a": 8.176, "b": 11.46, "c": 24.404}, "sites": [["Y", "16g", 0.125, 0.125, 0.0409], ["Y", "16g", 0.125, 0.125, 0.3779], ["Se", "16e", 0.368, 0.125, 0.125], ["Se", "32h", 0.1178, 0.3729, 0.2063]], "relaxed_in": "r²SCAN+rVV10", "starting_structure": "a calculated one from the Materials Project"}, "values": {"host_band_gap_eV": 2.07, "stable_charges": [1, 0, -1], "transition_levels": [{"charges": "+1/0", "above_valence_band_eV": 0.2, "below_conduction_band_eV": 1.87}, {"charges": "0/-1", "above_valence_band_eV": 0.67, "below_conduction_band_eV": 1.41}]}, "ground_state": {"method": "r²SCAN+rVV10", "program": "our DFT code", "energy_above_hull_meV_per_atom": 0, "magnetic_order": "none"}, "notes_on_the_results": {"notes": ["As the Fermi level rises through the gap, the defect's charge goes from +1 to 0, then −1. (+1/0) lies 0.20 eV above the valence-band top and 1.87 eV below the conduction-band bottom. (0/−1) lies 0.67 eV above the valence-band top and 1.41 eV below the conduction-band bottom.", "Counting from the valence-band top, the study from r²SCAN+rVV10's energies, in the same gap, has (+1/0) at 0.43 eV; (0/−1) at 0.93 eV.", "At a charge of +1, with three unpaired electrons and 83% of the atoms' spin on one Mn, it has 6 Se at 2.52 to 2.75 Å, where Y had 6 Se at 2.85 Å. At a charge of 0, with four unpaired electrons and 92% of the atoms' spin on one Mn, it has 6 Se at 2.52 to 2.93 Å, where Y had 6 Se at 2.85 Å. At a charge of −1, with five unpaired electrons and 97% of the atoms' spin on one Mn, it has 6 Se at 2.67 to 3.09 Å, where Y had 6 Se at 2.85 Å, and lies 0.3 Å off the site.", "In HSE06 some of the charge is in a band at a charge of +4 and +2, so those are left out.", "At a charge of +2 at least one starting structure didn't settle, or rearranged the whole cell, and is left out. Where Mn has a partly filled d or f shell, its levels are less sure, since its structures and spins come from semilocal functionals, and a hybrid too can misplace such a shell."]}, "run_times": {"this_property": ["Our DFT code, r²SCAN single point (20 atoms, 25 k-points): 19 s on 4 vCPUs (AMD EPYC).", "Our DFT code, r²SCAN single point (20 atoms, 96 k-points): 13 s on 16 vCPUs (AMD EPYC).", "Our DFT code, r²SCAN single point with band energies (20 atoms, 25 k-points, bands at 33 k-points): 14 s on 16 vCPUs (AMD EPYC).", "Our DFT code, r²SCAN single point with band energies (20 atoms, 25 k-points, bands at 8 k-points): 22 s on 4 vCPUs (AMD EPYC).", "Our DFT code, HSE06 single point with band energies (20 atoms, 25 k-points, bands at 1 k-point): 2.8 min on 32 vCPUs (AMD EPYC).", "Our DFT code, r²SCAN single point with band energies (20 atoms, 32 k-points, bands at 4 k-points): 20 s on 4 vCPUs (AMD EPYC).", "Our DFT code, r²SCAN DFPT Γ-point phonons, permittivity and Born charges with their ground state (20 atoms, 32 k-points, further k-points of its own for the field's response): 2.4 min on 16 vCPUs (AMD EPYC).", "pydefect, finite-size charge corrections, 61 runs: 2 to 3 s each on 4 vCPUs, summing to 2.3 min.", "Its runs, timed or not, include those on the perfect crystal, and the semilocal search for the defect's structures."]}}